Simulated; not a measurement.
{"formula": "Sc2RhB6", "space_group": "Pbam", "property": "surface energy and work function", "of": {"face": "(1 0 0)", "terminations": ["ScB, with B at 0.31 Å beneath it as cut", "B, with B at 0.25 Å and Rh at 0.33 Å beneath it as cut"]}, "method": {"name": "r²SCAN on a slab", "program": "dft", "known_error": "In our r²SCAN tests, work functions were 0.2 eV too low on average and up to 0.7 (37 faces of 16 crystals), and five elements' mean surface energies within 21% of measurement; compounds' are untested."}, "notes": ["The surface stress is rough: in our test on one face of a metal, it went from 0.8 to 1.9 N/m with the mesh and the thickness.", "The cut breaks 41.4 Sc–B (2.48 to 2.73 Å), 10.4 B–B (1.73 to 1.94 Å), 10.4 Rh–B (2.27 to 2.30 Å), 10.4 Sc–Rh (2.77 to 3.06 Å) and 7.8 Sc–Sc (3.33 to 3.41 Å) bonds per nm², for the two new faces together.", "The slab's two sides differ, so its energy and stress are their means, and any pair of numbers is in the order of the terminations.", "The slab is bare and stoichiometric. A learned potential (PET-OMat) chose its cut and starting positions, from which r²SCAN relaxed it, with its middle held. A reconstruction may have been missed, and no other thickness was tried."], "values": {"mean_surface_energy_J_per_m2": 2.93, "work_function_eV": [3.77, 4.79], "mean_tensile_surface_stress_averaged_over_directions_N_per_m": 1.6, "outer_atoms_move_out_from_slab_middle_A": [{"Sc": 0.05, "B": -0.39}, {"B": -0.32}]}, "structure": {"cell": {"a": 8.9, "b": 11.182, "c": 3.452}, "sites": [["Sc", "4g", 0.0558, 0.1261, 0], ["Sc", "4g", 0.1814, 0.4144, 0], ["Rh", "4g", 0.1406, 0.6803, 0], ["B", "4h", 0.0201, 0.287, 0.5], ["B", "4h", 0.0541, 0.5637, 0.5], ["B", "4h", 0.1034, 0.972, 0.5], ["B", "4h", 0.1314, 0.8187, 0.5], ["B", "4h", 0.204, 0.2377, 0.5], ["B", "4h", 0.2478, 0.0782, 0.5]], "relaxed_in": "r²SCAN", "starting_structure": "a calculated one from the Materials Project", "slab": {"atoms": 72, "thickness_A": 17.8, "surface_cell": {"a": 3.45, "b": 11.18, "gamma": 90.0}}}, "ground_state": {"method": "r²SCAN", "program": "dft", "energy_above_hull_meV_per_atom": 0, "magnetic_order": "none"}, "run_times": {"this_property": ["The learned potential PET-OMat, first guess at the structure, which DFT may not use (36 atoms): 9 s on 4 vCPUs (AMD EPYC).", "The learned potential PET-OMat, screening and relaxations of candidate slabs, 4 runs: from 65 s (at most 112 atoms, 1 face) to 6.7 min (at most 200 atoms, 9 faces) on 16 vCPUs (AMD EPYC), summing to 16 min.", "r²SCAN relaxation in a fixed cell, 4 runs (cell with vacuum): from 68 s (36 atoms, 55 k-points, 6 steps) to 4.2 min (72 atoms, 44 k-points, 7 steps) on 16 vCPUs, summing to 9.3 min.", "r²SCAN single point, 7 runs: from 50 s (36 atoms, 640 k-points) to 5.3 min (180 atoms, 28 k-points, cell with vacuum) on 16 vCPUs (Intel Xeon), summing to 16 min.", "Together these used 11 vCPU-hours.", "These runs were for 4 cuts of its faces together."]}}